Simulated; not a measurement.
{"formula": "Co2Ni2Cu", "space_group": "P-3m1", "property": "magnetic moments under pressure", "method": {"name": "r²SCAN, from cells of slightly less and more volume with the shape and atoms relaxed, at 0 K", "program": "dft", "known_error": "In our tests of r²SCAN on three strongly magnetic metals, the net moment's fall with pressure was within 12% of the measured one in two of them, but three times too small in YFe₂, and in 29 crystals whose d ln m/d ln V was 1 or more, another meta-GGA found no magnetic order in half, and typically differed by a factor of two in the rest."}, "notes": ["The remaining notes are on the crystal's structure and ground state.", "r²SCAN puts the magnetic metals Cr, Fe and Co too low in energy beside many of their compounds, so one that has been made can seem unstable, most of all where that element is among its competing phases.", "r²SCAN can give a metal moments that are too large, or that the real one lacks, and can choose the wrong order."], "caution": "The crystal's structure or ground state is in some doubt; see the notes after the results.", "values": {"log_moment_slope_with_log_volume": 0.55, "hydrostatic_bulk_modulus_GPa": 207}, "structure": {"cell": {"a": 2.477, "c": 10.122}, "sites": [["Co", "2d", "1/3", "2/3", 0.4032], ["Ni", "2d", "1/3", "2/3", 0.7949], ["Cu", "1a", 0, 0, 0]], "relaxed_in": "r²SCAN", "starting_structure": "a calculated one from the Alexandria database"}, "ground_state": {"method": "r²SCAN", "program": "dft", "energy_above_hull_meV_per_atom": 31, "magnetic_order": "antiferromagnetic", "kind_of_order_is_decided_in_this_method": false}, "notes_on_the_results": {"notes": ["With 2% less and more volume (steps of 0.02 in ln V), and the shape and atoms relaxed, in the same magnetic order, the pressure changes by +4.34 and −3.92 GPa, which is a bulk modulus of 207 GPa. Each 1% of volume changes a by 0.33% and c by 0.35%.", "The integral of the spin density's size, which is 1.17 μB per atom, changes by −1.09% when squeezed and by +1.11% when stretched, so d ln m/d ln V is 0.55.", "The remaining notes are on the crystal's structure and ground state.", "The magnetic order is undecided, since the lowest states are too close to rank with confidence."]}, "run_times": {"this_property": ["r²SCAN relaxation in a fixed cell, 5 runs (10 atoms, 882 k-points, spin-polarised): from 21 s (1 step) to 40 s (3 steps) on 16 vCPUs (AMD EPYC), summing to 2.5 min."]}}